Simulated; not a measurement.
{"subject": "A step of wet etching: the Zr–O bond of ZrF₃–OSi(OH)₃, attacked in water by water, with 3 further water molecules", "context": "The cluster is a free molecule that stands for one site of a silicate of Zr, with no lattice to hold it. A metal starts with at most four neighbours here, fewer than it has in many solids, and so may react far more easily than its film. Its levels include its uptake of water, which is taken to be fast, so they aren't like for like with a nonmetal's. It can take up only the case's own few waters, which it shares with any second metal, so it may still have too few. The etchant is met in rinses and every aqueous bath. Clusters and etchants are crossed systematically, so this needn't be a workable etch, and one step's rate isn't a film's etch rate.", "cluster_smiles": "O[Si](O)(O)[O:2][Zr:1]([F])([F])[F]", "etchant_smiles": "[OH2:3]", "numbered_atoms": "1 is the centre, 2 leaves it, and 3 or an atom like it attacks. Protons on N, O, S and halogens are free to move, so the names are of the starting forms.", "total_charge": 0, "method": {"search": "A learned potential (OrbMol-v2), with a correction for the solvent that we fitted to DFT, searched at random for the complexes, intermediates and saddles, with protons passing directly or by way of the other molecules. It kept only paths on which the named etchant breaks the named bond, though a water may bind the centre too, and which leave the cluster's other bonds whole. So an attack by another of the molecules, on another bond or on a capping group may be faster. It also left out structures with a further bridge to a metal, which can be much lower. Most of that search ran on a quicker network that we taught to copy the potential, which then refined the lowest. A second search tried more of the waters on each metal, and other ways of sharing them and their protons, at the minima and saddles of the likelier paths, and a third did so again at those that then seemed to decide the barrier. DFT converged those that seemed clearly lower, and ωB97M-V chose among them. B3LYP-D4 binds each of a metal's ligands about 10 kJ/mol more weakly than ωB97M-V. That, and its liking for H₃O⁺, were then allowed for in choosing those forms, the paths and the side wells. All structures are closed shells, so no path by way of radicals, or of the solid's own electrons and holes, was searched.", "structures_and_vibrations": "B3LYP-D4 in PySCF, in a C-PCM continuum of water with SMD's radii (but at least 2 Å for metals), then converged the lowest candidates, followed each saddle downhill to both its ends by relaxations in short steps, and gave the vibrations, by differences of its forces. Its basis is def2-SVP on H to F, and def2-TZVP on heavier atoms without the main groups' f functions, with diffuse functions on N, chalcogens and halogens. Every structure, vibration and energy here is from DFT or beyond. ", "energies": "Final energies are single points by PySCF, in the def2-TZVPD basis with density fitting, in SMD's continuum of water at 25 °C, with SMD18's radii for Br and I and at least 2 Å for each metal. Elements past Kr have def2's scalar-relativistic core potentials, and there is no other relativity, no spin–orbit coupling and no counterpoise correction. The second continuum is C-PCM, with 1.2 times the van der Waals radii (1.32 Å for H, and at least 2.4 Å for metals) and no surface tensions. The values in a vacuum are on the same structures. There most ions with two or more negative charges don't bind their last electrons, which only the basis holds in. CCSD(T) is a composite estimate of its basis limit in a vacuum, with ωB97M-V's solvation energy added: Hartree–Fock in quadruple zeta, MP2's correlation extrapolated from triple and quadruple zeta (both by PySCF), and Psi4's DLPNO-CCSD(T) less its local MP2 in triple zeta, with its normal cut-offs, but for a tight one on pairs and looser ones on triples. The bases are jun-cc-pV(n+d)Z for H, B to F and Al to Cl, cc-pwCVnZ for the d block, and aug-cc-pwCVnZ less its highest diffuse shell for the heavier p block, with core potentials from Cu on. The d block's outer cores and the heavier p block's d shells are correlated, and other cores are frozen. On 14 small reactions of ours, the local approximation was 0.014 eV (0.6% of their mean size) from canonical CCSD(T) on average, and at most 0.04 eV (3%), and bound every complex a little too weakly.", "charges_and_bond_orders": "Charges, Wiberg's bond orders (both in intrinsic atomic orbitals) and frontier levels are ωB97M-V's in SMD. Atoms are numbered by their lines in that point's own structure, and angles are in degrees.", "free_energies": "A free energy adds to each method's energy the zero-point and thermal terms of a rigid rotor and harmonic oscillator, with Grimme's free-rotor entropy for soft modes, at 1 mol/L. Each state is the lowest arrangement that was found for it, with no symmetry number or entropy of conformers, so values are for one bond. Changes of conformer and of hydrogen bonds, the moves of protons away from an intermediate's centre or within the reactants' and products' complexes, and a metal's uptake of water are all taken to be fast.", "barriers_and_rates": "The barrier is the largest rise in free energy along the path, from the separate reactants, their complex, or any intermediate that is reached before that rise's top. B3LYP-D4, with estimated thermal terms, judges which minima off the path are so reached. But where such a minimum seemed deep enough to raise the barrier, and its way in lay within about 30 kJ/mol of that top, ωB97M-V at 25 °C settles it for all methods. Every method's barrier is along the path that is lowest by ωB97M-V, which needn't be its own lowest. Rates are Eyring's, with no tunnelling or recrossing. The continuum is that of pure water at 25 °C at every temperature, which is a rough stand-in for a hot or concentrated bath, and its own entropy is counted in the energy. Bringing molecules together costs a gas's entropy here, so a barrier from the separate reactants probably grows too fast with temperature, by roughly 15 kJ/mol in 100 K, and these rates give no reliable activation energy."}, "known_errors": "These calculations missed their check against measurements, in every method. On 31 measured rates of molecules in water, ωB97M-V's barriers are 13 kJ/mol (17%) off on average, which is over a hundredfold in rate. It orders 49 of 53 clearly different pairs of molecules' rates rightly, but its differences are about as far off as the measured ones are large. Against 19 etch rates of Si, Ge and their compounds, each taken as one site's barrier, it's 27 kJ/mol (30%) off, and orders only 16 of 21 clear pairs rightly, so it doesn't predict selectivities. Its 22 activation energies are 30 kJ/mol (51%) too low on average. No molecule tested an oxidation, fluoride's attack on Si, or any bond of Si or Ge but Si–O, and nothing tested HfO₂, ZrO₂, a low-k film or any III–V compound but AlN. For metals, ωB97M-V's barriers are 15 kJ/mol (29%) too low on average for eight exchanges on dissolved Al and Ga. Against nine etch rates of metals' oxides they are 44 (54%) too low, and order only 8 of 14 clear pairs rightly. In our own tests, three new searches in place of the one, with an earlier and less thorough way of following them up, moved 102 barriers by 4 kJ/mol (6%) on average, 13 of them by over 10, and by at most 26. Converging and vibrating the structures again in a triple-zeta basis on every atom moved 21 smaller cases' barriers by 1.2 kJ/mol (1.4%) on average, and by at most 4. The forces leave out the grid's response. Adding it, on a finer grid, moved 34 structures' free energies by 0.3 kJ/mol on average (0.4% of a typical barrier), and by at most 3.", "separate_reactants": {"about": "The zero of every level is the cluster alone at 1 mol/L, and the etchant together with its waters at 13.8 mol/L, which is pure water's 55.3 shared among such clusters, each in the continuum. Its metal has taken up no more water there, so the other levels include any that it then binds.", "cluster": {"centre": "Zr6", "centre's_charge": 2.07, "centre's_neighbours": [{"atoms": "Zr6–O5", "group": "O(Si), which leaves", "length_ang": 1.943, "bond_order": 0.9, "charge": -0.92, "hydrogen_bonds_accepted": 0}, {"atoms": "Zr6–F7", "group": "F", "length_ang": 1.943, "bond_order": 0.76, "charge": -0.54, "hydrogen_bonds_accepted": 0, "angle_from_the_leaving_atom": 109}, {"atoms": "Zr6–F8", "group": "F", "length_ang": 1.942, "bond_order": 0.76, "charge": -0.54, "hydrogen_bonds_accepted": 0, "angle_from_the_leaving_atom": 109}, {"atoms": "Zr6–F9", "group": "F", "length_ang": 1.942, "bond_order": 0.76, "charge": -0.54, "hydrogen_bonds_accepted": 0, "angle_from_the_leaving_atom": 109}], "highest_filled_eV": -11.41, "lowest_empty_eV": 0.428}, "etchant_with_its_waters": {"molecules": "4 H₂O", "highest_filled_eV": -11.552}}, "mechanism": "hydrolysis, in which the metal's uptake of water isn't counted as a step of its own", "lowest_path_found": [{"point": "the reactants' complex", "molecules": "SiZrH₇O₆F₃ + 2 H₂O", "free_energy_at_25_C_kJ_per_mol": {"ωB97M-V": -77.7, "PBE0-D3(BJ)": -65.4, "r²SCAN-D4": -77.7, "LC-ωPBE-D3(BJ)": -71.0, "ωB97M-V in C-PCM": -113.4}, "energy_without_thermal_terms_by_ωB97M-V_kJ_per_mol": -139.2, "centre": "Zr6", "centre's_charge": 1.86, "centre's_neighbours": [{"atoms": "Zr6–O5", "group": "O(Si), which leaves", "length_ang": 2.013, "bond_order": 0.74, "charge": -0.96, "hydrogen_bonds_accepted": 0}, {"atoms": "Zr6–F7", "group": "F", "length_ang": 2.008, "bond_order": 0.63, "charge": -0.6, "hydrogen_bonds_accepted": 0, "angle_from_the_leaving_atom": 162}, {"atoms": "Zr6–F8", "group": "F", "length_ang": 1.979, "bond_order": 0.7, "charge": -0.57, "hydrogen_bonds_accepted": 0, "angle_from_the_leaving_atom": 98}, {"atoms": "Zr6–F9", "group": "F", "length_ang": 1.98, "bond_order": 0.7, "charge": -0.57, "hydrogen_bonds_accepted": 0, "angle_from_the_leaving_atom": 98}, {"atoms": "Zr6–O10", "group": "OH₂", "length_ang": 2.266, "bond_order": 0.34, "charge": -0.72, "hydrogen_bonds_accepted": 0, "angle_from_the_leaving_atom": 85}, {"atoms": "Zr6–O11", "group": "OH₂", "length_ang": 2.273, "bond_order": 0.34, "charge": -0.72, "hydrogen_bonds_accepted": 0, "angle_from_the_leaving_atom": 85}]}, {"point": "saddle 1", "what": "Between the two ends of its descents, Zr6–O5 breaks.", "unstable_mode_per_cm": "84i", "that_mode_mostly_changes": ["O5–Zr6"], "free_energy_at_25_C_kJ_per_mol": {"ωB97M-V": -24.7, "PBE0-D3(BJ)": -7.0, "r²SCAN-D4": -26.8, "LC-ωPBE-D3(BJ)": -14.3, "ωB97M-V in C-PCM": -48.7}, "energy_without_thermal_terms_by_ωB97M-V_kJ_per_mol": -88.5, "centre": "Zr6", "centre's_charge": 1.88, "centre's_neighbours": [{"atoms": "Zr6–O5", "group": "OH(Si), which leaves", "length_ang": 2.827, "bond_order": 0.11, "charge": -0.89, "hydrogen_bonds_accepted": 0}, {"atoms": "Zr6–F7", "group": "F", "length_ang": 1.998, "bond_order": 0.66, "charge": -0.59, "hydrogen_bonds_accepted": 0, "angle_from_the_leaving_atom": 133}, {"atoms": "Zr6–F8", "group": "F", "length_ang": 1.986, "bond_order": 0.7, "charge": -0.57, "hydrogen_bonds_accepted": 0, "angle_from_the_leaving_atom": 145}, {"atoms": "Zr6–F9", "group": "F", "length_ang": 2.021, "bond_order": 0.59, "charge": -0.58, "hydrogen_bonds_accepted": 1, "angle_from_the_leaving_atom": 70}, {"atoms": "Zr6–O11", "group": "OH", "length_ang": 2.042, "bond_order": 0.73, "charge": -0.85, "hydrogen_bonds_accepted": 1, "angle_from_the_leaving_atom": 75}, {"atoms": "Zr6–O12", "group": "OH₂", "length_ang": 2.328, "bond_order": 0.29, "charge": -0.71, "hydrogen_bonds_accepted": 0, "angle_from_the_leaving_atom": 62}, {"atoms": "Zr6–O13", "group": "OH₂", "length_ang": 2.277, "bond_order": 0.35, "charge": -0.7, "hydrogen_bonds_accepted": 0, "angle_from_the_leaving_atom": 76}]}, {"point": "the products' complex", "molecules": "ZrH₅O₃F₃ + SiH₄O₄ + H₂O", "free_energy_at_25_C_kJ_per_mol": {"ωB97M-V": -53.0, "PBE0-D3(BJ)": -39.7, "r²SCAN-D4": -52.6, "LC-ωPBE-D3(BJ)": -45.5, "ωB97M-V in C-PCM": -76.5}, "energy_without_thermal_terms_by_ωB97M-V_kJ_per_mol": -109.1, "centre": "Zr6", "centre's_charge": 1.88, "centre's_neighbours": [{"atoms": "Zr6–O5", "group": "OH(Si), which leaves", "length_ang": 4.21, "bond_order": 0, "charge": -0.89, "hydrogen_bonds_accepted": 1}, {"atoms": "Zr6–F7", "group": "F", "length_ang": 1.991, "bond_order": 0.67, "charge": -0.59, "hydrogen_bonds_accepted": 0}, {"atoms": "Zr6–F8", "group": "F", "length_ang": 1.977, "bond_order": 0.71, "charge": -0.57, "hydrogen_bonds_accepted": 0}, {"atoms": "Zr6–F9", "group": "F", "length_ang": 2.031, "bond_order": 0.58, "charge": -0.58, "hydrogen_bonds_accepted": 1}, {"atoms": "Zr6–O11", "group": "OH", "length_ang": 2.011, "bond_order": 0.81, "charge": -0.81, "hydrogen_bonds_accepted": 1}, {"atoms": "Zr6–O12", "group": "OH₂", "length_ang": 2.255, "bond_order": 0.36, "charge": -0.72, "hydrogen_bonds_accepted": 0}, {"atoms": "Zr6–O13", "group": "OH₂", "length_ang": 2.308, "bond_order": 0.31, "charge": -0.72, "hydrogen_bonds_accepted": 0}]}], "barrier": {"at_25_C_kJ_per_mol": {"ωB97M-V": 52.9, "PBE0-D3(BJ)": 58.4, "r²SCAN-D4": 50.9, "LC-ωPBE-D3(BJ)": 56.6, "ωB97M-V in C-PCM": 64.6}, "range_over_the_methods_kJ_per_mol": 13.7, "that_range_as_percent_of_ωB97M-V's_barrier": 26, "by_ωB97M-V_it_runs": "from the reactants' complex to saddle 1", "its_parts_by_ωB97M-V_kJ_per_mol": {"energy_in_a_vacuum": 71.4, "the_continuum": -20.7, "zero_point_energy": -1.2, "thermal_enthalpy": -2.3, "minus_T_times_entropy": 5.7}, "the_same_rise_by_the_structures'_B3LYP-D4_kJ_per_mol": 68.8}, "rates": [{"celsius": 25, "barrier_by_ωB97M-V_kJ_per_mol": 52.9, "log10_of_the_rate_per_second_in_pure_water": {"ωB97M-V": 3.5, "PBE0-D3(BJ)": 2.6, "r²SCAN-D4": 3.9, "LC-ωPBE-D3(BJ)": 2.9, "ωB97M-V in C-PCM": 1.5}}, {"celsius": 80, "barrier_by_ωB97M-V_kJ_per_mol": 53.7, "log10_of_the_rate_per_second_in_pure_water": {"ωB97M-V": 4.9, "PBE0-D3(BJ)": 4.1, "r²SCAN-D4": 5.2, "LC-ωPBE-D3(BJ)": 4.4, "ωB97M-V in C-PCM": 3.2}}, {"celsius": 160, "barrier_by_ωB97M-V_kJ_per_mol": 54.9, "log10_of_the_rate_per_second_in_pure_water": {"ωB97M-V": 6.3, "PBE0-D3(BJ)": 5.7, "r²SCAN-D4": 6.6, "LC-ωPBE-D3(BJ)": 5.9, "ωB97M-V in C-PCM": 4.9}}], "net_reaction": {"about": "That bond's reaction with the neutral reagent, between separate molecules in the continuum with no explicit water, each at 1 mol/L but for water, which is pure. Against eight measured equilibria, ωB97M-V's net reactions are 28 kJ/mol (109%) too favourable for the four in which HF replaces a borate's OH, and 6 (47%) off on average for the rest.", "smiles": "O + O[Si](O)(O)[O][Zr]([F])([F])[F] >> O[Si](O)(O)O + [OH][Zr]([F])([F])[F]", "free_energy_at_25_C_kJ_per_mol": {"ωB97M-V": 2.9, "PBE0-D3(BJ)": 3.8, "r²SCAN-D4": 1.5, "LC-ωPBE-D3(BJ)": 4.9, "CCSD(T)": 6.6, "ωB97M-V in C-PCM": 1.3}, "energy_without_thermal_terms_by_ωB97M-V_kJ_per_mol": 30.3}, "starts_in_the_search": 11927, "series": ["MF₃–OSi(OH)₃, in which what changes is the element M", "ZrF₃–OSi(OH)₃ with each etchant"], "structures_ang": {"the separate cluster": ["O -0.455 2.127 -0.465", "Si -0.181 0.593 -0.975", "O -1.455 -0.042 -1.780", "O 1.003 0.496 -2.099", "O 0.182 -0.232 0.372", "Zr 0.445 -1.350 1.939", "F 2.032 -2.439 1.675", "F 0.681 -0.204 3.490", "F -1.121 -2.474 2.174", "H -0.705 2.794 -1.123", "H -2.318 -0.069 -1.340", "H 1.893 0.799 -1.866"], "the reactants' complex": ["O 0.849 0.644 -2.296", "Si 0.852 1.644 -0.969", "O 0.982 3.214 -1.423", "O 2.200 1.416 -0.070", "O -0.501 1.295 -0.182", "Zr -1.963 0.649 1.042", "F -3.067 -0.522 2.244", "F -3.501 1.228 -0.061", "F -2.020 2.200 2.272", "O -1.847 -1.279 -0.143", "O -0.266 -0.216 2.283", "O 0.456 -1.882 -1.305", "O 1.832 -1.134 0.941", "H 1.570 0.739 -2.938", "H 0.291 3.590 -1.988", "H 2.256 0.531 0.357", "H -1.002 -1.561 -0.602", "H -2.263 -2.080 0.211", "H 2.473 -1.725 1.365", "H 0.542 -0.596 1.830", "H 0.513 -2.647 -1.898", "H 0.633 -1.081 -1.854", "H 1.465 -1.618 0.164", "H -0.483 -0.808 3.020"], "saddle 1": ["O 3.427 0.904 -0.556", "Si 2.221 0.030 0.111", "O 2.398 -0.016 1.727", "O 2.313 -1.419 -0.646", "O 0.705 0.638 -0.141", "Zr -1.411 -0.910 0.913", "F -3.312 -0.493 1.366", "F -1.912 -2.696 1.623", "F -0.371 -1.981 -0.448", "O -0.247 0.741 -2.671", "O -0.040 -0.795 2.421", "O -1.362 1.369 1.386", "O -2.222 -0.125 -1.065", "H 3.685 1.738 -0.136", "H 1.543 -0.285 2.171", "H 1.447 -1.873 -0.697", "H 0.148 0.116 -3.301", "H -0.329 1.583 -3.148", "H 0.052 -1.596 2.960", "H 0.422 0.747 -1.084", "H -2.096 1.901 1.040", "H -0.551 1.700 0.952", "H -1.581 0.185 -1.757", "H -2.930 0.537 -1.021"], "the products' complex": ["O 2.893 -0.572 0.965", "Si 2.848 0.189 -0.466", "O 2.342 -0.743 -1.708", "O 4.344 0.660 -0.915", "O 1.822 1.476 -0.255", "Zr -1.087 -1.358 0.854", "F -2.293 -0.806 2.339", "F -1.736 -3.225 0.843", "F -0.065 -1.602 -0.884", "O -2.771 1.780 -0.964", "O 0.587 -1.473 1.962", "O -0.713 0.846 0.552", "O -2.877 -0.890 -0.526", "H 2.042 -0.917 1.360", "H 1.451 -1.135 -1.574", "H 4.860 1.223 -0.320", "H -3.428 2.376 -0.569", "H -2.618 2.117 -1.861", "H 0.611 -1.348 2.923", "H 1.714 2.093 -0.998", "H -1.369 1.346 0.008", "H 0.193 1.129 0.269", "H -3.001 0.064 -0.767", "H -3.749 -1.230 -0.268"]}, "run_times": ["search by a learned potential (OrbMol-v2) plus a model of solvation (24 atoms): 482 s on 32 vCPUs (AMD EPYC).", "convergence of saddles, with the descents to their ends, by B3LYP-D4 in C-PCM water, in PySCF (24 atoms): 681 s on 8 vCPUs (AMD EPYC).", "relaxation of the lowest candidates by B3LYP-D4 in C-PCM water, in PySCF, 3 runs (12 to 24 atoms): 423 to 567 s each on 8 vCPUs (AMD EPYC, Intel Xeon).", "search by a learned potential (OrbMol-v2) plus a model of solvation, 5 runs (12 to 24 atoms): 111 to 850 s each on 16 vCPUs (AMD EPYC).", "vibrations by B3LYP-D4 in C-PCM water, in PySCF, 4 runs (12 to 24 atoms): 112 to 1,277 s each on 16 vCPUs (AMD EPYC).", "def2-TZVPD single points in PySCF, in four functionals in SMD water, and in ωB97M-V also in C-PCM and a vacuum, 3 runs (24 atoms): 579 to 635 s each on 8 vCPUs (AMD EPYC, Intel Xeon).", "relaxation of the lowest candidates by B3LYP-D4 in C-PCM water, in PySCF, 4 runs (3 to 12 atoms): 17 to 133 s each on 4 vCPUs (AMD EPYC).", "vibrations by B3LYP-D4 in C-PCM water, in PySCF, 4 runs (3 to 12 atoms): 7 to 235 s each on 4 vCPUs (AMD EPYC, Intel Xeon).", "search by a learned potential (OrbMol-v2) plus a model of solvation, 3 runs (3 to 9 atoms): 10 to 208 s each on 4 vCPUs (AMD EPYC).", "def2-TZVPD single points in PySCF, in four functionals in SMD water, and in ωB97M-V also in C-PCM and a vacuum, 5 runs (3 to 12 atoms): 18 to 399 s each on 4 vCPUs (AMD EPYC, Intel Xeon)."]}